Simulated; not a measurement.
{"property": "charge levels of a point defect", "host": "wurtzite AlN", "formula": "AlN", "space_group": "P6_3mc", "defect": "Zr on a site of Al", "symbol": "Zr_Al", "method": "The defects' values and the gaps are calculated by DFT, and not measured. The main ones are the hybrid HSE06's, with PBE0's and r²SCAN's beside them where those were obtained. The program is the DFT code, a plane-wave PAW code, at 420 eV, with one mean-value k-point in each supercell. In every functional the cell is held at r²SCAN's lattice, and the host's sites and the distances between them are r²SCAN's. At each charge r²SCAN relaxed many starts in the small cell (sites, bonds made or broken, spins and random moves), and the best of those in the main cell. HSE06 then relaxed the best few at the charges that might be stable, with further starts where a carrier might settle on one atom. PBE0, whose gap is wider, relaxed HSE06's lowest states again. Charged cells have Kumagai and Oba's correction (Phys. Rev. B 89, 195205), by our own code, with the static permittivity. Band edges are the perfect crystal's in the same functional, a hybrid's from a coarse mesh plus r²SCAN's change to a fine one, and they aren't shifted to the measured gap. As a check of the size, r²SCAN's lowest structures were relaxed again in the large cell. There is no spin–orbit coupling, dispersion term or vibrational energy. Each run's spin is collinear and fixed. Open shells with no net spin were tried only on dangling bonds in a covalent crystal, or where some moments had turned over by themselves. Holes on separate anions were mostly tried only with parallel spins, so their net spin is undecided.", "known_error": "Against 60 measured levels of pairs, most of them in Si and none a deep one in an oxide, this method's HSE06 missed by 0.09 eV on average and by at most 0.42, so close levels or spins may be in the wrong order, and 14 of the 60 came out metastable or at or beyond a band's edge. Against 18 measured binding energies HSE06 missed by 0.21 eV on average and by at most 0.74, nearly always binding too strongly. Other functionals' values weren't checked against measurements. Levels in wide-gap oxides and nitrides are probably less sure, since they move with the share of exact exchange. The large cell moved about 95% of r²SCAN's levels and bindings by 0.09 eV or less, though it tends to move a layered host's further. Searching 61 defects again, with three times the random moves, found a lower state in HSE06 for 5 of them, by 0.2 to 0.5 eV, and at 7 of 183 stable charges.", "definitions": "Each charge has the lowest sites, shape and spin that were found for it, so a level may join states on unlike sites. Levels are thermodynamic. Stable charges, structures and unlabelled values are HSE06's. A level at or just beyond an edge is of a localised state, and may lie inside the real gap, above all where HSE06's is too narrow. Another functional's values are for the same charges, from its own valence band, and may lie outside its own gap. They're left out where no such state was obtained in it, or its lowest isn't counted. A state isn't counted if a carrier has over 30% of its weight spread on the far half of the atoms, so shallow, hydrogen-like levels are missing, and such a donor or acceptor shows as charged across the gap. Nor is one in which the host breaks down at an extreme charge, by joining its anions with more holes than the parts bring or by further atoms leaving their sites, though most that have a milder charge's shape do count, as do most pairs with v_O at +2. Such states weren't searched in full. A state's energy is its cell's less the perfect cell's, with its electrons exchanged at the valence band's top and no reservoir for its atoms. Its nearest atoms are in Å from its middle. An atom's moment is the spin in its share of the cell, which can be a neighbour's dangling bond's. A small v is a vacancy.", "notes_with_values_in_HSE06_unless_they_name_another_method": [], "band_gap_eV": {"HSE06": 5.6, "PBE0": 6.32, "r2SCAN": 4.88}, "stable_charges_in_HSE06": [1, 0, -1], "charge_transition_levels": [{"transition": "(+1/0)", "above_valence_band_eV": {"HSE06": 4.59, "PBE0": 4.97, "r2SCAN": 4.07, "r2SCAN_in_the_large_cell": 4.07}, "below_conduction_band_in_HSE06_eV": 1.01}, {"transition": "(0/-1)", "above_valence_band_eV": {"HSE06": 5.25, "PBE0": 5.64, "r2SCAN": 4.66, "r2SCAN_in_the_large_cell": 4.64}, "below_conduction_band_in_HSE06_eV": 0.35}], "states": [{"method": "HSE06", "charge": 1, "stable_for_fermi_levels_eV": [0.0, 4.59], "net_spin_μB": 0, "structure": "One Zr lies on a 4-fold site of Al, with 5 N at 2.03 to 2.91 Å.", "energy_eV": {"HSE06": -3650.08}, "of_which_Kumagai_Oba_correction_eV": 0.349, "nearest_atoms": ["Zr 0.00 0.00 0.00", "N -1.69 -0.98 -0.56", "N 1.69 -0.98 -0.56", "N 0.00 1.95 -0.56", "N 0.00 0.00 2.06"]}, {"method": "HSE06", "charge": 0, "stable_for_fermi_levels_eV": [4.59, 5.25], "net_spin_μB": 1, "structure": "One Zr lies on a 4-fold site of Al, with 5 N at 2.06 to 2.74 Å. Its largest moments, in μB, are 0.59 on Zr.", "energy_eV": {"HSE06": -3645.488}, "of_which_Kumagai_Oba_correction_eV": 0, "nearest_atoms": ["Zr 0.00 0.00 0.00", "N 0.10 2.01 -0.43", "N -1.69 -1.10 -0.43", "N 1.81 -1.06 -0.42", "N 0.06 -0.04 2.22"]}, {"method": "HSE06", "charge": -1, "stable_for_fermi_levels_eV": [5.25, 5.6], "net_spin_μB": 2, "structure": "One Zr lies 0.35 Å from a 4-fold site of Al, with 5 N at 2.13 to 2.66 Å. Its largest moments, in μB, are 1.06 on Zr.", "energy_eV": {"HSE06": -3640.242}, "of_which_Kumagai_Oba_correction_eV": 0.059, "nearest_atoms": ["Zr 0.00 0.00 0.00", "N -1.82 1.07 -0.30", "N 1.83 1.07 -0.30", "N 0.00 -2.12 -0.30", "N 0.00 0.01 2.34"], "next_state_found": {"method": "HSE06", "higher_by_eV": {"HSE06": 0.16}, "net_spin_μB": 2, "structure": "One Zr lies on a 4-fold site of Al, with 5 N at 2.08 to 2.80 Å. Its largest moments, in μB, are 0.85 on Zr."}}, {"method": "HSE06", "charge": -2, "stable_for_fermi_levels_eV": null, "net_spin_μB": 3, "structure": "One Zr lies 0.35 Å from a 4-fold site of Al, with 5 N at 2.18 to 2.71 Å and 1 Al at 2.82 Å. Its largest moments, in μB, are 1.28 on Zr, 0.14 on N and 0.14 on N.", "energy_eV": {"HSE06": -3634.181}, "of_which_Kumagai_Oba_correction_eV": 0.505}], "search": {"charges_tried": [-3, -2, -1, 0, 1, 2, 3], "r2SCAN_relaxations_in_the_small_cell": 414, "r2SCAN_relaxations_in_the_main_cell": 38, "HSE06_relaxations": 8}, "host_crystal": {"lattice": "relaxed in r²SCAN", "primitive_cell_Å": ["3.1066 0.0000 0.0000", "-1.5533 2.6904 0.0000", "0.0000 0.0000 4.9785"], "atoms_Å": ["Al 0.0000 1.7936 0.0010", "Al 1.5533 0.8968 2.4902", "N 0.0000 1.7936 1.9008", "N 1.5533 0.8968 4.3900"], "static_permittivity_in_r2SCAN_xx_yy_zz": [7.7, 7.7, 9.1], "supercells": {"small": {"atoms": 72, "nearest_image_Å": 9.6}, "main": {"atoms": 160, "nearest_image_Å": 12.4, "matrix": [[-4, 0, 0], [1, -2, 2], [2, 5, 0]], "k_point": [0.188, 0.145, 0.25]}, "large": {"atoms": 320, "nearest_image_Å": 15.9}}}, "run_times": ["search of many r²SCAN relaxations, four at a time, in the small cell, 7 runs (72 atoms): 385 to 1,276 s each on 16 vCPUs (AMD EPYC).", "r²SCAN relaxation, in the main cell, 39 runs: 26 to 205 s each on 8 vCPUs (AMD EPYC).", "HSE06 band edges, in the primitive cell (4 atoms): 8 s on 32 vCPUs (AMD EPYC).", "r²SCAN band edges, in the primitive cell, 2 runs (4 atoms): 6 to 10 s each on 32 vCPUs (AMD EPYC).", "HSE06 relaxation, in the main cell, 9 runs: 5 to 13 s each on one H100.", "r²SCAN relaxation, in the large cell: 29 s on 32 vCPUs (AMD EPYC).", "r²SCAN relaxation, in the large cell, 4 runs: 4 to 8 s each on one H100.", "PBE0 relaxation, in the main cell, 5 runs: 4 to 8 s each on one H100.", "PBE0 band edges, in the primitive cell (4 atoms): 9 s on 32 vCPUs (AMD EPYC)."]}